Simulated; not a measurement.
{"formula": "Ni2GaAl2", "space_group": "P-3m1", "property": "electric field gradients and quadrupole couplings", "method": {"name": "r²SCAN", "program": "dft", "known_error": "In our tests on 74 crystals, 83 quadrupole couplings of various elements lay typically 10% from the measured ones, and within 25% four times in five, though small ones can be far off."}, "notes": ["The gradients are for atoms at rest. Vzz is the tensor's principal value of largest size. A coupling is the size of eQVzz/h, for the isotope's tabulated quadrupole moment Q (Stone, IAEA, INDC(NDS)-0833, 2021)."], "caution": "Some of these results are doubtful; see the notes after them.", "values": {"sites": {"Ni": {"Vzz_1e21_V_per_m2": null}, "Ga": {"Vzz_1e21_V_per_m2": 12.8, "asymmetry": 0.0, "isotope": "69Ga", "quadrupole_coupling_size_MHz": 53.0, "highest_NQR_line_MHz": 26.5}, "Al": {"Vzz_1e21_V_per_m2": -2.5, "asymmetry": 0.0, "Vzz_axis": "along c (towards a neighbouring Ni)", "isotope": "27Al", "quadrupole_coupling_size_MHz": 8.87, "highest_NQR_line_MHz": 2.66}}}, "structure": {"cell": {"a": 3.999, "c": 4.891}, "sites": [["Ni", "2d", "1/3", "2/3", 0.1486], ["Ga", "1a", 0, 0, 0], ["Al", "2d", "1/3", "2/3", 0.6479]], "relaxed_in": "r²SCAN", "starting_structure": "a calculated one from the Open Quantum Materials Database"}, "ground_state": {"method": "r²SCAN", "program": "dft", "energy_above_hull_meV_per_atom": 10, "magnetic_order": "none"}, "notes_on_the_results": {"notes": ["In 10²¹ V/m², Vzz comes out as −0.43 (asymmetry 0.00) at Ni. That isn't given as a value, since it changes much with the k-points.", "By Löwdin's projections, Al's p orbital along the axis of Vzz holds 0.87 electrons, and the two across it 0.70 each on average. These counts move charge from anions to cations, so they compare only between sites with like neighbours, and to about 0.03 electron. In our tests an imbalance of under 0.2 electron followed the gradient poorly.", "At Ga, a coarser mesh of k-points may change the gradient by up to a quarter, or by 0.04 × 10²¹ V/m² where it is small."]}, "run_times": {"this_property": ["r²SCAN single point with electric field gradients (5 atoms, 6,174 k-points): 8 s on 16 vCPUs (AMD EPYC).", "r²SCAN single point with electric field gradients (5 atoms, 3,159 k-points): 16 s on 4 vCPUs (AMD EPYC).", "r²SCAN single point (5 atoms, 1,470 k-points): 13 s on 4 vCPUs (AMD EPYC).", "Together these used 4.1 vCPU-minutes."]}}